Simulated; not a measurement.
{"formula": "Rb2WCl6", "space_group": "C2/m", "property": "altermagnetism and spin splitting", "method": {"name": "r²SCAN+U+rVV10 (U = 3 eV on W)", "program": "dft", "known_error": "Its classing of a given order agreed with a second analysis for all 137 antiferromagnets in our tests, so it is as sure as the calculated order and structure."}, "notes": ["The values leave out spin–orbit coupling.", "The remaining notes are on the crystal's structure and ground state.", "The magnetic orders were compared without spin–orbit coupling, which is strong on W, and can change which is lowest.", "r²SCAN+U+rVV10 can choose the wrong magnetic order, or give one to a crystal that really has none.", "With a U, an order of the d orbitals can distort a crystal far more than it really does."], "caution": "The crystal's structure or ground state is in some doubt; see the notes after the results.", "values": {"is_altermagnet": false, "largest_spin_moment_within_a_sphere_μB": 1.26}, "structure": {"cell": {"a": 12.179, "b": 6.978, "c": 6.996, "beta": 124.64}, "sites": [["Rb", "4i", 0.2501, 0, 0.7505], ["W", "2a", 0, 0, 0], ["Cl", "4i", 0.2401, 0, 0.2405], ["Cl", "8j", 0.0001, 0.242, 0.2423]], "relaxed_in": "r²SCAN+U+rVV10 (U = 3 eV on W)", "starting_structure": "a measured one from the Crystallography Open Database"}, "ground_state": {"method": "r²SCAN+U+rVV10", "program": "dft", "energy_above_hull_meV_per_atom": 0, "magnetic_order": "antiferromagnetic"}, "notes_on_the_results": {"notes": ["In the calculated order, spins are parallel out to 7.00 Å, and opposed in all of the W–W pairs at 7.02 Å and in all at 7.05 Å. The real crystal's pattern can be another.", "It isn't an altermagnet, since a translation takes one spin's atoms to the other's, which makes the two spins' bands the same at every k-point. None of the orders that were searched is one.", "The remaining notes are on the crystal's structure and ground state.", "The crystal's structure is within 0.1 Å of space group Fm-3m.", "The crystal's relaxation began in space group Fm-3m with 9 atoms in the primitive cell, and didn't keep that symmetry.", "The spins lie 7.0 Å or more apart and hardly couple, so they would be paramagnetic at all but the lowest temperatures.", "The gap in r²SCAN+U+rVV10 may be too narrow, but a U on Mo or W can also open a gap in a crystal that is really a metal."]}}